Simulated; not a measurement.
{"formula": "Zn2Al3", "space_group": "C2/m", "property": "electric field gradients and quadrupole couplings", "method": {"name": "r²SCAN", "program": "dft", "known_error": "In our tests on 74 crystals, 83 quadrupole couplings of various elements lay typically 10% from the measured ones, and within 25% four times in five, though small ones can be far off."}, "notes": ["The gradients are for atoms at rest. Vzz is the tensor's principal value of largest size. A coupling is the size of eQVzz/h, for the isotope's tabulated quadrupole moment Q (Stone, IAEA, INDC(NDS)-0833, 2021). A site's number counts its element's sites in the structure's order."], "caution": "Some of these results are doubtful; see the notes after them.", "values": {"sites": {"Zn1": {"Vzz_1e21_V_per_m2": -1.96, "asymmetry": 0.83, "isotope": "67Zn", "quadrupole_coupling_size_MHz": 5.78, "highest_NQR_line_MHz": 1.57}, "Zn2": {"Vzz_1e21_V_per_m2": -2.9, "asymmetry": 0.32, "isotope": "67Zn", "quadrupole_coupling_size_MHz": 8.55, "highest_NQR_line_MHz": 2.52}, "Al1": {"Vzz_1e21_V_per_m2": 0.66, "asymmetry": 0.12, "Vzz_axis": "towards a neighbouring Zn", "isotope": "27Al", "quadrupole_coupling_size_MHz": 2.33, "highest_NQR_line_MHz": 0.696}, "Al2": {"Vzz_1e21_V_per_m2": 0.44, "asymmetry": 0.44, "Vzz_axis": "at 86° to its shortest bond (to Zn)", "isotope": "27Al", "quadrupole_coupling_size_MHz": 1.56, "highest_NQR_line_MHz": 0.453}, "Al3": {"Vzz_1e21_V_per_m2": -0.32, "asymmetry": 0.55, "Vzz_axis": "along its bonds to Al and Zn", "isotope": "27Al", "quadrupole_coupling_size_MHz": 1.13, "highest_NQR_line_MHz": 0.321}}}, "structure": {"cell": {"a": 14.185, "b": 2.83, "c": 8.299, "beta": 109.71}, "sites": [["Zn", "4i", 0.1938, 0, 0.3625], ["Zn", "4i", 0.2867, 0, 0.1389], ["Al", "4i", 0.0235, 0, 0.7637], ["Al", "4i", 0.3976, 0, 0.9239], ["Al", "4i", 0.3998, 0, 0.4628]], "relaxed_in": "r²SCAN", "starting_structure": "a calculated one from the Alexandria database"}, "ground_state": {"method": "r²SCAN", "program": "dft", "energy_above_hull_meV_per_atom": 59, "magnetic_order": "none"}, "notes_on_the_results": {"notes": ["At Al3, a coarser mesh of k-points changes the gradient by 6%.", "By Löwdin's projections, Al1's p orbital along the axis of Vzz holds 0.80 electrons, and the two across it 0.69 each on average; Al2's p orbital along the axis of Vzz holds 0.87 electrons, and the two across it 0.83 each on average; Al3's p orbital along the axis of Vzz holds 0.91 electrons, and the two across it 0.82 each on average. These counts move charge from anions to cations, so they compare only between sites with like neighbours, and to about 0.03 electron. In our tests an imbalance of under 0.2 electron followed the gradient poorly.", "At Zn1 and Zn2, a coarser mesh of k-points may change the gradient by up to a quarter, or by 0.04 × 10²¹ V/m² where it is small.", "Where the asymmetry is near 1, Vzz's sign and axis say little."]}, "run_times": {"this_property": ["r²SCAN single point with electric field gradients, 2 runs (10 atoms): 18 s (1,344 k-points) and 21 s (2,700 k-points) on 16 vCPUs.", "r²SCAN single point (10 atoms, 540 k-points): 9 s on 16 vCPUs (AMD EPYC).", "Together these used 13 vCPU-minutes."]}}